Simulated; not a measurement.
{"property": "XPS core-level shifts at a defect", "host": "monoclinic ZrO₂", "formula": "ZrO2", "space_group": "P2_1/c", "defect": "La on a site of Zr next to Si on a site of Zr", "symbol": "La_Zr–Si_Zr(-1)", "charge": -1, "series": ["Core-level shifts of Si in monoclinic ZrO₂", "Core-level shifts of the host's atoms around a guest on a site of Zr next to Si on a site of Zr in monoclinic ZrO₂"], "method": "Every value is calculated by DFT, and not measured, in the plane-wave PAW program VASP 6.6.1. The cell has 144 sites, on a lattice from r²SCAN in our DFT code, with one mean-value k-point, a cutoff of 410 eV and the PAW files La, O, Si_GW and Zr_sv. The start is the lowest state of this charge in an earlier search of many sites, shapes and spins, in r²SCAN and HSE06. Its relaxation is in the meta-GGA r²SCAN, as a closed shell. That state's bonds, charges and core levels are used to choose at most three atoms, within 5.5 Å of the defect. On that structure, r²SCAN, the screened hybrid HSE06 and the GGA PBEsol give each one's binding energy as the difference of two total energies (ΔSCF), without and with a whole core hole. Its electron leaves the cell, the valence electrons relax, and the atoms and the other core electrons are held. The hole has no spin, and there is no spin–orbit coupling. Such an energy holds a constant of the PAW file, so only its shift is given, from a reference in the same supercell. Our own code aligns each cell with the perfect one by its far atoms' core levels, and takes out the potential of a charged defect's images, as Kumagai and Oba's point charges (Phys. Rev. B 89, 195205) in the crystal's calculated static permittivity. Bader charges are from critic2, with the smooth valence density summed in the whole density's basins, so they can differ from all-electron ones. The warm-ups start from neutral atoms' density, which in a charged cell draws a harmless warning from VASP's mixer (BRMIX).", "definitions": "A positive shift is to a higher binding energy. It's that between two peaks of one sample, with one Fermi level, in the limit of few defects. A defect that moves the Fermi level also moves all the peaks together, which isn't counted. A charged defect's own potential is counted, with no screening by free carriers or by a nearby defect of the other sign. The initial-state part is from the Kohn–Sham core level in the ground state, and the screening part is the rest, which is negative where the electrons screen the hole better than at the reference. The final state is the one that an SCF with a closed shell reached, and there are no satellites, widths or intensities. Few atoms lie beside a dilute defect, so a shift doesn't show that its peak could be seen. A small v is a vacancy.", "lab_check": "This method missed its lab check, whose mark was a mean miss of 25%. On 36 shifts of a host's atom with one or two known bonds changed, r²SCAN's mean miss was 0.63 eV, or 56% of the measured shifts' mean size (59% in HSE06 and 52% in PBEsol). Of the 34 that were measured at 0.3 eV or more, it gave 33 the right sign and 1 almost no shift, but it gave the smaller shift of Si–H in silicon the wrong sign. All are lines of O, C, Si, Ge or As, so no metal's line was checked, and none was measured at a lone defect in a bulk crystal. They are of the same bond at a surface, at an interface or in a film, where its strain, screening and charge differ. Our shift was too large in 13 of the 14 where our defect was charged (mostly O–H), and too small in 15 of the 22 where it was neutral. On 6 shifts between two forms of a guest, mostly in heavily doped or implanted samples, r²SCAN's mean miss was 2.55 eV (89%), with every sign right. Most of that miss is from two shifts in SiO₂ between forms of opposite charge, which it made about 2.5 times too large.", "known_error": "In our tests in r²SCAN, a cell about twice as large moved 35 shifts at 16 charged defects by a mean 0.02 eV (1.5% of their mean size) and at most 0.08, and 12 shifts at 6 neutral ones by a mean 0.04 eV (6%) and at most 0.15, at a deep defect in silicon. A cutoff of 600 eV with harder PAW files for the light elements moved 20 shifts by a mean 0.01 eV (0.7%). Like atoms' core levels in the perfect cells differ by up to 0.04 eV, and mostly by under 0.01, so a shift of under 0.1 eV means little. Searching 61 defects again, with three times the random moves, found a lower state at 7 of their 183 stable charges (4%).", "notes": ["La's own line isn't given, as charge that falls into its 4f shell splits that line.", "In our tests on a few gas molecules, the frozen core of this PAW file for Si made Si 2p shifts about 10% larger than all-electron ΔSCF's in PySCF with bonds to F or Cl, and about 20% with bonds to O."], "lines": [{"line": "Si 2p", "atom": "Si1", "which": "the defect's own Si", "neighbours_in_r²SCAN": "4 O at 1.63 to 1.69 Å", "Bader_charge_in_r²SCAN_e": 3.16, "against": "the line of Si_Zr(0) in the same crystal", "shift_eV": {"r²SCAN": -0.37, "HSE06": -0.41, "PBEsol": -0.34}, "agreement_between_methods": "The three methods agree on the sign. They span 0.07 eV, or 19% of their mean size.", "parts_in_r²SCAN_eV": {"initial_state": -0.41, "screening": 0.04}, "alignment_and_images_included_in_r²SCAN_eV": -0.08, "reference_sites_in_r²SCAN": [{"neighbours": "4 O at 1.64 to 1.71 Å", "Bader_charge_e": 3.15}]}, {"line": "O 1s", "atom": "O5", "which": "the O whose bonds the defect changes most, or one of several such, which is on or near a site of its own, 1.7 Å from the nearest part of the defect", "neighbours_in_r²SCAN": "1 Si at 1.67 Å, 1 Zr at 2.15 Å and 1 La at 2.39 Å", "Bader_charge_in_r²SCAN_e": -1.49, "against": "the line of O on the same kind of site in the perfect crystal", "shift_eV": {"r²SCAN": 0.54, "HSE06": 0.54, "PBEsol": 0.49}, "shift_from_the_mean_line_of_all_its_sites_eV": {"r²SCAN": 0.32, "HSE06": 0.29, "PBEsol": 0.27}, "agreement_between_methods": "The three methods agree on the sign. They span 0.05 eV, or 10% of their mean size.", "parts_in_r²SCAN_eV": {"initial_state": 0.13, "screening": 0.41}, "alignment_and_images_included_in_r²SCAN_eV": -0.15, "reference_sites_in_r²SCAN": [{"share": 0.5, "neighbours": "4 Zr at 2.15 to 2.27 Å", "Bader_charge_e": -1.36, "shift_from_the_mean_eV": 0.22}, {"is_this_atom's": true, "share": 0.5, "neighbours": "3 Zr at 2.05 to 2.16 Å", "Bader_charge_e": -1.3, "shift_from_the_mean_eV": -0.22}]}, {"line": "O 1s", "atom": "O15", "which": "of the O at and around the defect, the one with the largest initial-state shift, which is on or near a site of its own, 3.2 Å from the nearest part of the defect", "neighbours_in_r²SCAN": "3 Zr at 2.04 to 2.16 Å", "Bader_charge_in_r²SCAN_e": -1.29, "against": "the line of O on the same kind of site in the perfect crystal", "shift_eV": {"r²SCAN": -1.06, "HSE06": -1.12, "PBEsol": -1.02}, "shift_from_the_mean_line_of_all_its_sites_eV": {"r²SCAN": -0.84, "HSE06": -0.87, "PBEsol": -0.79}, "agreement_between_methods": "The three methods agree on the sign. They span 0.10 eV, or 9% of their mean size.", "parts_in_r²SCAN_eV": {"initial_state": -0.99, "screening": -0.07}, "alignment_and_images_included_in_r²SCAN_eV": -0.14, "reference_sites_in_r²SCAN": [{"is_this_atom's": true, "share": 0.5, "neighbours": "4 Zr at 2.15 to 2.27 Å", "Bader_charge_e": -1.36, "shift_from_the_mean_eV": 0.22}, {"share": 0.5, "neighbours": "3 Zr at 2.05 to 2.16 Å", "Bader_charge_e": -1.3, "shift_from_the_mean_eV": -0.22}]}], "structure_in_r²SCAN": {"shape": "One Si lies 0.56 Å from a 7-fold site of Zr, with 4 O at 1.63 to 1.69 Å. One La lies on a 7-fold site of Zr, with 8 O at 2.23 to 2.98 Å. Those two atoms are 3.10 Å apart.", "largest_force_eV_per_Å": 0.03, "triplet_above_the_closed_shell_at_this_structure_and_k_point_eV": 4.24, "nearest_and_most_shifted_atoms": {"columns": "atom, x, y and z (Å from the defect's middle), Bader charge (e), and initial-state shift (eV; O 1s, Si 2p and Zr 3d) from its own site in the perfect crystal, or for one of the defect's own atoms from its reference", "rows": ["Si1 0.886 0.100 1.268 +3.16 -0.41", "La2 -0.886 -0.100 -1.268 +2.15 –", "O3 -0.357 -0.905 0.955 -1.49 +0.04", "O4 0.191 1.455 1.932 -1.50 +0.24", "O5 1.111 0.743 -0.255 -1.49 +0.13", "O6 1.911 -0.876 2.192 -1.52 +0.23", "O7 0.164 -1.946 -1.946 -1.30 -0.54", "O8 -1.940 1.378 -2.684 -1.34 -0.27", "O9 -2.260 1.406 0.112 -1.35 -0.19", "O10 -2.269 -1.356 -2.912 -1.35 -0.39", "O11 -2.705 -1.423 -0.110 -1.35 -0.40", "O12 2.665 1.458 2.827 -1.31 -0.63", "O13 2.652 -1.534 -0.295 -1.30 -0.59", "O14 0.881 1.395 -3.152 -1.34 +0.11", "O15 3.428 1.517 -0.125 -1.29 -0.99", "Zr16 1.003 2.357 3.722 +2.66 -0.23", "Zr17 3.646 2.770 1.465 +2.65 -0.54", "Zr18 1.878 -2.931 -1.622 +2.63 -0.55"]}, "references": {"Si_Zr(0)": "One Si lies 0.75 Å from a 7-fold site of Zr, with 4 O at 1.64 to 1.71 Å."}, "primitive_cell_Å": ["5.1534 0.0000 -0.0098", "0.0000 5.2249 0.0000", "-0.8617 0.0000 5.2606"], "supercell_matrix": [[-1, -2, -1], [1, -2, 1], [-2, 1, 1]], "nearest_image_Å": 12.5}, "run_times": ["r²SCAN relaxation in VASP, with core levels and a triplet's single point, 2 runs (144 atoms): 1,178 to 2,141 s each on 16 vCPUs (Intel Xeon).", "r²SCAN relaxation of the perfect cell in VASP, with core levels and Bader charges (144 atoms): 405 s on 16 vCPUs (AMD EPYC).", "r²SCAN single point in VASP, and its Bader charges in critic2, 3 runs (144 atoms): 306 to 362 s each on 16 vCPUs (AMD EPYC, Intel Xeon).", "r²SCAN single points without a core hole and with each, in VASP, from a semilocal warm-up, 3 runs (144 atoms): 296 to 842 s each on 16 vCPUs (AMD EPYC, Intel Xeon).", "HSE06 single point without a core hole, in VASP, from a semilocal warm-up, 3 runs (144 atoms): 1,082 to 1,661 s each on 16 vCPUs (AMD EPYC, Intel Xeon).", "HSE06 single point with a core hole, in VASP, from a semilocal warm-up, 6 runs (144 atoms): 999 to 1,972 s each on 16 vCPUs (AMD EPYC, Intel Xeon).", "PBEsol single points without a core hole and with each, in VASP, from a semilocal warm-up, 3 runs (144 atoms): 230 to 523 s each on 16 vCPUs (AMD EPYC, Intel Xeon).", "PBEsol single point without a core hole, in VASP, from a semilocal warm-up (144 atoms): 140 s on 16 vCPUs (AMD EPYC)."]}